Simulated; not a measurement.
{"formula": "Zr2NbRu", "space_group": "P4/mmm", "property": "plasma frequency and Fermi velocity", "method": {"name": "r²SCAN", "program": "The DFT code and BoltzTraP2 26.3.1", "known_error": "In our tests on 28 metals, its plasma frequencies missed the measured ones by 13% in the median and were mostly too high, most of all in the magnets Fe and FeSn, at 1.7 and 2.6 times the measured."}, "notes": ["BoltzTraP2 interpolated the bands from 252 irreducible k-points. The sums over the Fermi surface are at 300 K, without spin–orbit coupling. The plasma frequency is Drude's, unscreened. All electrons are taken to have one mean free path λ, which isn't calculated. Correlations that make electrons heavier are left out."], "structure": {"cell": {"a": 3.267, "c": 7.061}, "sites": [["Zr", "2g", 0, 0, 0.2702], ["Nb", "1c", 0.5, 0.5, 0], ["Ru", "1d", 0.5, 0.5, 0.5]], "relaxed_in": "r²SCAN", "starting_structure": "a calculated one from the Alexandria database"}, "values": {"plasma_frequency_eV": 5.45, "rms_fermi_velocity_1e5_m_per_s": 4.88, "resistivity_times_mean_free_path_1e-16_ohm_m2": 8.52, "lowest_plasma_frequency_eV": 4.02, "highest_plasma_frequency_eV": 6.04, "resistivity_times_mean_free_path_along_best_axis_1e-16_ohm_m2": 6.93, "resistivity_times_mean_free_path_along_worst_axis_1e-16_ohm_m2": 15.7}, "ground_state": {"method": "r²SCAN", "program": "dft", "energy_above_hull_meV_per_atom": 80, "magnetic_order": "none"}, "notes_on_the_results": {"notes": ["The plasma frequency is 6.04 eV in the ab plane and 4.02 along c, with a root mean square of 5.45. On their own k-mesh, these sums have 0.90 states per eV and atom at the Fermi level.", "The resistivity times λ is 6.93 × 10⁻¹⁶ Ω m² in the ab plane and 15.7 along c, with a harmonic mean of 8.52."]}, "run_times": {"this_property": ["r²SCAN single point with band energies, 3 runs (4 atoms, 576 k-points): from 9 s (bands at 105 k-points) to 15 s (bands at 320 k-points) on 4 vCPUs (AMD EPYC), summing to 36 s.", "BoltzTraP2, band interpolation and Boltzmann transport, 2 runs (4 atoms, 5 bands): 5 s (105 irreducible k-points) and 6 s (252 irreducible k-points) on 4 vCPUs (AMD EPYC).", "Together these used 3.1 vCPU-minutes."]}}